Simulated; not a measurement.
{"formula": "CsRb2ZnF6", "space_group": "P2_1/c", "property": "Bader charges", "method": {"name": "r²SCAN, with Bader's analysis of the density", "program": "our DFT code", "known_error": "In our tests on over 100 crystals, our DFT code's and VASP's mean charges of an element differed by 0.01 e in the median, and by about 0.3 e at most, in perchlorates, where our DFT code's match a calculation with all the electrons."}, "notes": ["Sites are numbered by element in the order of the structure's list, and are given only where an element's atoms differ by 0.05 e or more.", "A Bader charge is not an oxidation state: in a salt it's usually smaller, and in an alloy it also counts how the atoms share the space.", "Our own script averages the atoms' charges, and gives any maximum of the density on a bond between two like atoms of a non-metal or metalloid to those atoms.", "Electrons between the atoms, as in an electride, count as an atom's unless the density has a maximum there.", "The remaining notes are on the crystal's structure and ground state.", "Without a U, r²SCAN can turn an insulating oxide or halide with moments into a metal.", "r²SCAN can give a metal moments that are too large, or that the real one lacks, and can choose the wrong order."], "caution": "The crystal's structure or ground state is in some doubt; see the notes after the results.", "values": {"mean_charges_e": {"Cs": 0.94, "Rb": 0.91, "Zn": 1.7, "F": -0.74}, "charges_of_unlike_sites_e": {"F1": -0.73, "F2": -0.72, "F3": -0.78}, "mean_basin_volumes_Å3": {"Cs": 33.8, "Rb": 26.8, "Zn": 7.5, "F": 16.6}}, "structure": {"cell": {"a": 6.399, "b": 6.705, "c": 11.073, "beta": 124.98}, "sites": [["Cs", "2a", 0, 0, 0], ["Rb", "4e", 0.2641, 0.045, 0.7476], ["Zn", "2d", 0.5, 0, 0.5], ["F", "4e", 0.2055, 0.0559, 0.3038], ["F", "4e", 0.2951, 0.6651, 0.0358], ["F", "4e", 0.4142, 0.237, 0.5738]], "relaxed_in": "r²SCAN", "starting_structure": "a calculated one from the Alexandria database"}, "ground_state": {"method": "r²SCAN", "program": "our DFT code", "energy_above_hull_meV_per_atom": 39, "magnetic_order": "ferromagnetic", "kind_of_order_is_decided_in_this_method": false}, "notes_on_the_results": {"notes": ["The remaining notes are on the crystal's structure and ground state.", "The magnetic order is undecided, since the lowest states are too close to rank with confidence."]}, "run_times": {"this_property": ["Our DFT code, r²SCAN single point with Bader charges (20 atoms, 240 k-points, spin-polarised): 90 s on 16 vCPUs (Intel Xeon)."]}}